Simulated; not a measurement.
{"formula": "FeRhPd", "space_group": "I4mm", "property": "magnetic ground state among collinear orders", "method": {"name": "r²SCAN", "program": "dft", "known_error": "On metals of V to Ni other than oxides and halides in our tests, it told rightly whether a magnet has a net moment or is an antiferromagnet in 82 of 96, made strong magnets' net moments 14% too large on average, and gave moments to 13 of 22 that have no magnetic order. Its competing phases and elements may have used any of our builds. Put on one zero, their energies agreed within 0.13 meV per atom in nine of ten, but about one magnetic run in fifty ended in another state."}, "notes": ["The moments are spins alone, and a site's is that within a sphere whose radius is about 0.4 of its atom's shortest bond.", "Moments that are too large can reverse the polarisation's sign, as they do in iron.", "r²SCAN puts the magnetic metals Cr, Fe and Co too low in energy beside many of their compounds, so one that has been made can seem unstable, most of all where that element is among its competing phases.", "In our tests r²SCAN made most magnetic metals' net moments too large, a few by over half. A weak moment can be several times too large, and even a large one may not be real."], "caution": "Some of these results are doubtful; see the notes after them.", "values": {"magnetic_order": "ferromagnetic", "kind_of_order_is_decided_in_this_method": true, "net_moment_μB_per_formula_unit": 4.46, "magnetisation_T": 1.24, "site_moments_μB": {"Fe": 3.37, "Rh": 0.82, "Pd": 0.35}, "spin_polarisation_at_fermi_level_percent": -38, "list_of_orders": [{"order": "parallel spins", "energy_meV_per_magnetic_atom": 0}, {"order": "spins opposed in none of the Fe–Fe pairs at 2.81 Å and all at 5.67 Å", "energy_meV_per_magnetic_atom": 14.3}, {"order": "spins opposed in 1/4 of the Fe–Fe pairs at 2.81 Å and 1/4 at 5.67 Å", "energy_meV_per_magnetic_atom": 41}, {"order": "spins opposed in half of the Fe–Fe pairs at 2.81 Å and 1/4 at 5.67 Å", "energy_meV_per_magnetic_atom": 42}, {"order": "spins opposed in all of the Fe–Fe pairs at 2.81 Å and half at 5.67 Å", "energy_meV_per_magnetic_atom": 43}]}, "structure": {"cell": {"a": 2.811, "c": 10.613}, "sites": [["Fe", "2a", 0, 0, 0], ["Rh", "2a", 0, 0, 0.3518], ["Pd", "2a", 0, 0, 0.6636]], "relaxed_in": "r²SCAN", "starting_structure": "a calculated one from the Alexandria database"}, "ground_state": {"method": "r²SCAN", "program": "dft", "energy_above_hull_meV_per_atom": 79}, "notes_on_the_results": {"notes": ["By their coarse meshes of k-points, the list's energies can be several meV off.", "The polarisation is averaged over about 0.1 eV, and is negative since it favours the minority spin.", "This is the lowest state found from nine collinear starts. The list's distances and energies, per Fe, are from rougher runs with fewer k-points, on the structure relaxed from parallel spins. With the two compared states relaxed and with the full k-points, the best other state lies 21 meV per Fe higher. The list leaves out further states, from +53 up.", "The ground state leaves out spin–orbit coupling, which is strong on Rh, and can change or remove the moments, and with them the order and any gap."]}}